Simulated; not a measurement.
{"formula": "MgGe2O5", "space_group": "P-1", "property": "point defect", "of": {"defect": "Ge on Mg's site"}, "method": {"name": "DD-RSH-CAM supercell at one k-point, with the atoms held where r²SCAN left them after a search in PBEsol, and corrected for its size", "program": "VASP 6.6.1, with our DFT code for the band gap and the permittivities, and pydefect 0.10.1 for the correction"}, "notes": ["Charges from +2 to 0 were calculated, in a supercell of 80 atoms whose images lie 9.6 Å apart. There, at one mean-value k-point, away from Γ, VASP relaxed eleven defect structures with PBEsol, and then, with r²SCAN, the best at each charge that the defect held. A relaxation stops, often at its first step in the second functional, once it is predicted to gain under 4 meV more in the first or 8 meV in the second, and that gain is counted. One that runs out of steps may have up to 50 meV left. The size correction (after Kumagai and Oba) uses a static permittivity of 10.5 to 12.9 by axis.", "Only the nearest neighbours are listed, so longer bonds may be left out.", "In our tests on nine oxides of Zn, Cd or main-group metals, DD-RSH-CAM's gap was always wider than the measured one, by 0.7 eV on average. So this gap may be too wide, and levels may lie nearer one edge or both than is given.", "The remaining notes are on the crystal's structure and ground state.", "The gap in r²SCAN is typically 20 to 30% too narrow, by our tests."], "caution": "Some of these results are doubtful; see the notes after them.", "structure": {"cell": {"a": 5.081, "b": 5.491, "c": 6.727, "alpha": 105.87, "beta": 97.64, "gamma": 111.55}, "sites": [["Mg", "2i", 0.3628, 0.7321, 0.2604], ["Ge", "1a", 0, 0, 0], ["Ge", "1b", 0, 0, 0.5], ["Ge", "2i", 0.3083, 0.678, 0.7593], ["O", "2i", 0.0087, 0.356, 0.1507], ["O", "2i", 0.1215, 0.9542, 0.2504], ["O", "2i", 0.2847, 0.8559, 0.5776], ["O", "2i", 0.3122, 0.359, 0.6218], ["O", "2i", 0.408, 0.1965, 0.0045]], "relaxed_in": "r²SCAN", "starting_structure": "a guess, made by putting other elements into another crystal's structure, and relaxing or resizing it with learned potentials"}, "values": {"host_band_gap_eV": 6.41, "stable_charges": [2, 0], "further_charges_may_be_stable": true, "transition_levels": [{"charges": "+2/0", "above_valence_band_eV": 4.4, "below_conduction_band_eV": 2.01}]}, "ground_state": {"method": "r²SCAN", "program": "our DFT code", "energy_above_hull_meV_per_atom": 33, "magnetic_order": "none"}, "notes_on_the_results": {"notes": ["VASP then ran DD-RSH-CAM on three of the defect's structures and on the perfect cell, with the atoms held. Those are the states that were stable in r²SCAN or might become so, and the hybrid hasn't tested any other charge. The valence-band top is the perfect cell's highest level, moved by r²SCAN's step from its k-point to the true top, and the gap of 6.4 eV is DD-RSH-CAM's by our DFT code. DD-RSH-CAM's share of exact exchange falls from 100% at short range to 28% at long range, which is the inverse of the crystal's electronic permittivity, and is half way between at 0.3 Å.", "As the Fermi level rises through the gap, the defect's charge goes from +2 to 0. (+2/0) lies 4.40 eV above the valence-band top and 2.01 eV below the conduction-band bottom. It takes more than one electron at once (negative U), and there the charge +1 lies 0.31 eV higher. No negative state was found to be stable in the gap.", "Counting from the valence-band top, the study from r²SCAN's energies, in HSE06's gap of 4.7 eV, has (+2/0) at 3.28 eV. That puts (+2/0) 1.38 eV below HSE06's conduction-band bottom.", "At a charge of +2, it has 6 O at 1.89 to 2.07 Å, where Mg had 6 O at 2.02 to 2.30 Å. At a charge of 0, it has 6 O at 2.06 to 2.46 Å, where Mg had 6 O at 2.02 to 2.30 Å.", "At a charge of +2, DD-RSH-CAM leaves a force of 1.0 eV/Å, net of any in the perfect cell, on an atom, so that state might gain up to some tenths of an eV by relaxing.", "No run was made at a negative charge, since the search stops where PBEsol shows no level of the defect's own for more electrons, so such a state isn't ruled out.", "The remaining notes are on the crystal's structure and ground state.", "Learned potentials relaxed some other structures of this formula and put them higher, and DFT didn't calculate them, so one may still be lower."], "on_the_method": {"known_error": "This sort of defect wasn't checked systematically, but donors' levels deeper than 0.1 eV were 0.4 eV from measured ones on average, and anion vacancies' 0.2 eV."}}, "run_times": {"this_property": ["Our DFT code, r²SCAN DFPT permittivity and Born charges with their ground state (16 atoms, 60 k-points, further k-points of its own for the field's response): 16 s on 16 vCPUs (AMD EPYC).", "Our DFT code, RPA@r²SCAN dielectric matrix at one q-point with its ground state (16 atoms, 4 k-points, 676 empty bands, 150 eV screening cutoff): 12 s on 16 vCPUs (AMD EPYC).", "Our DFT code, DD-RSH-CAM single point (16 atoms, 48 k-points): 45 s on 16 vCPUs (AMD EPYC).", "Our DFT code, DD-RSH-CAM's screened stand-in single point with band energies (16 atoms, 48 k-points, bands at 1 k-point): 51 s on 16 vCPUs (AMD EPYC).", "Our DFT code, r²SCAN single point (16 atoms, 60 k-points): 7 s on 4 vCPUs (AMD EPYC).", "Our DFT code, HSE06 single point with band energies (16 atoms, 48 k-points, bands at 1 k-point): 63 s on 16 vCPUs (AMD EPYC).", "Our DFT code, r²SCAN single point with band energies (16 atoms, 120 k-points, bands at 4 k-points): 7 s on 16 vCPUs (AMD EPYC).", "Our DFT code, r²SCAN DFPT Γ-point phonons, permittivity and Born charges with their ground state (16 atoms, 60 k-points, further k-points of its own for the field's response): 37 s on 16 vCPUs (AMD EPYC).", "pydefect, finite-size charge corrections, 10 runs: 2 to 3 s each on 4 vCPUs (AMD EPYC), summing to 23 s.", "Its runs, timed or not, include those on the perfect crystal, and the semilocal search for the defect's structures."]}}